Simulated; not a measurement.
{"formula": "Ca2PtO4", "space_group": "Cmmm", "property": "lattice thermal conductivity", "of": {"temperature_K": 300}, "method": {"name": "the phonons' Boltzmann equation with three-phonon, four-phonon and isotope scattering, and wave-like tunnelling between branches, on forces from r²SCAN", "program": "The DFT code, phono3py 4.13 and FourPhonon 1.3, with our own scripts for the force constants", "known_error": "In our test of r²SCAN near 300 K on 44 crystals that are bonded in three dimensions, it lay typically 13% above single crystals' measured values and 50% above polycrystals', and one in ten was off by a factor of 2."}, "notes": ["The conductivity is a mean over directions, for the perfect lattice as it is at 0 K, whether or not that survives to this temperature.", "The force constants were fitted to the forces in 148 randomly displaced supercells, with Born charges found by perturbation theory with r²SCAN.", "The strongest bonds set the cubic forces' share, which says little of a loosely held atom.", "The carriers' medians are weighted by the heat that each mode carries, and that of the free path needn't be the product of the other two. These medians follow whichever modes still carry the heat, so more scattering can raise them.", "The carriers' speed along a direction is only its part that way, and the figures that name no direction are of the mean.", "Branches are counted from the lowest at each wavevector.", "The phonons' mesh has 1,530 wavevectors, and a listed mode's share of the heat is that of all its equivalent wavevectors together. The modes nearest Γ also stand for the longer waves that the mesh misses, so their shares, and those of the lowest frequencies, depend on the mesh.", "Tunnelling between branches is in the conductivity, and is left out of the shares of the heat and of the medians.", "The grains' walls are taken to scatter every phonon. The values by axis within one grain include tunnelling.", "The crystal is taken as perfectly ordered, and any mixing of its elements on one kind of site, as in a solid solution, would usually lower the conductivity, and greatly if their masses differ widely.", "An element's sites are numbered in the order in which the structure lists them.", "Wavevectors q are in the reciprocal axes of the conventional cell. After ≡ comes the shortest equivalent one.", "The values leave out spin–orbit coupling.", "The remaining notes are on the crystal's structure and ground state.", "In our tests on compounds of Rh, Ir, Pd, Pt or Au with oxygen or a halogen, the gap in r²SCAN was typically 30 to 50% narrower than HSE06's, which may itself be too wide."], "caution": "The crystal's structure or ground state is in some doubt; see the notes after the results.", "values": {"conductivity_W_per_m_K": 23, "conductivity_by_axis_W_per_m_K": {"a": 14, "b": 13, "c": 43}, "isotopically_pure_conductivity_W_per_m_K": 24, "conductivity_in_100_nm_grains_W_per_m_K": 14, "conductivity_by_axis_within_one_100_nm_grain_W_per_m_K": {"a": 8.0, "b": 7.0, "c": 26}, "frequency_below_which_heat_is_carried_in_100_nm_grains_cm-1": {"50%": 126, "90%": 254}, "percent_of_heat_by_the_lowest_three_branches_in_100_nm_grains": 60, "lattice_thermal_diffusivity_mm2_per_s": 10, "isochoric_heat_capacity_MJ_per_m3_K": 2.25, "heat_carriers": {"median_free_path_nm": 55, "median_speed_km_per_s": 3.2, "median_lifetime_ps": 17, "percent_of_heat_capacity_that_carries_half_the_heat": 3.0}, "heat_carriers_along_the_best_direction": {"median_speed_km_per_s": 3.3, "median_lifetime_ps": 16, "percent_of_heat_capacity_that_carries_half_the_heat": 2.3}, "heat_carriers_along_the_worst_direction": {"median_speed_km_per_s": 2.2, "median_lifetime_ps": 23, "percent_of_heat_capacity_that_carries_half_the_heat": 0.66}, "frequency_below_which_heat_is_carried_cm-1": {"50%": 93, "90%": 212}, "percent_of_heat_by_frequency_cm-1": {"0 to 50": 24, "50 to 100": 28, "100 to 150": 23, "150 to 200": 13, "200 to 250": 5, "250 to 300": 2, "over 300": 4}, "percent_of_heat_by_branch": {"1": 23, "2": 22, "3": 29, "4": 9, "5": 6, "6": 2, "7 to 21": 10}, "modes_that_carry_the_most_heat": [{"branch": 3, "at": "q = (0, 0, 1/17)", "equivalent_wavevectors": 2, "frequency_cm-1": 44, "speed_km_per_s": 7.0, "lifetime_ps": 140, "percent_of_heat": 2.9}, {"branch": 1, "at": "q = (0, 1/5, 0)", "equivalent_wavevectors": 2, "frequency_cm-1": 17, "speed_km_per_s": 2.4, "lifetime_ps": 620, "percent_of_heat": 1.8}, {"branch": 3, "at": "q = (1/9, 0, 0)", "equivalent_wavevectors": 2, "frequency_cm-1": 28, "speed_km_per_s": 4.9, "lifetime_ps": 200, "percent_of_heat": 1.7}, {"branch": 1, "at": "q = (1/9, 0, 0)", "equivalent_wavevectors": 2, "frequency_cm-1": 14, "speed_km_per_s": 2.6, "lifetime_ps": 660, "percent_of_heat": 1.5}, {"branch": 1, "at": "q = (1/9, 0, 1/17)", "equivalent_wavevectors": 4, "frequency_cm-1": 20, "speed_km_per_s": 2.5, "lifetime_ps": 340, "percent_of_heat": 1.4}, {"branch": 3, "at": "q = (0, 1/5, 1/17)", "equivalent_wavevectors": 4, "frequency_cm-1": 53, "speed_km_per_s": 5.5, "lifetime_ps": 60, "percent_of_heat": 1.4}, {"branch": 1, "at": "q = (0, 0, 1/17)", "equivalent_wavevectors": 2, "frequency_cm-1": 14, "speed_km_per_s": 2.4, "lifetime_ps": 600, "percent_of_heat": 1.4}, {"branch": 3, "at": "q = (1/9, 0, 1/17)", "equivalent_wavevectors": 4, "frequency_cm-1": 49, "speed_km_per_s": 6.2, "lifetime_ps": 52, "percent_of_heat": 1.4}], "heat_capacity_weighted_anharmonic_linewidth_percent_of_frequency": 1.0, "cubic_forces_at_classical_thermal_displacements_percent_of_harmonic": 16, "four_phonon_percent_of_heat_carrying_phonons_scattering": 5, "tunnelling_percent_of_conductivity": 1}, "structure": {"cell": {"a": 6.782, "b": 9.212, "c": 3.229}, "sites": [["Ca", "4e", 0.25, 0.25, 0], ["Pt", "2c", 0.5, 0, 0.5], ["O", "4g", 0.3115, 0, 0], ["O", "4j", 0, 0.2759, 0.5]], "relaxed_in": "r²SCAN", "starting_structure": "a calculated one, made by putting other elements into a structure from the Materials Project or the Crystallography Open Database and relaxing it with the learned potential PET-OMat"}, "ground_state": {"method": "r²SCAN", "program": "dft", "energy_above_hull_meV_per_atom": 6, "magnetic_order": "none"}, "notes_on_the_results": {"notes": ["The conductivity would be 6% higher without four-phonon scattering, and unchanged in the relaxation-time approximation.", "Our own correction for the longest sound waves, which phono3py's mesh samples poorly, gives 8% of the conductivity.", "By the fitted force constants, the lowest optical mode at Γ is 120 cm⁻¹, moving the atoms mostly along a, with 67% of its kinetic energy on Ca and 23% on Pt; and the lowest mode of the waves that double the cell, at the zone-boundary point q = (1, 0, 0) ≡ (0, 1, 0), is 23 cm⁻¹, with 78% of its kinetic energy on Ca and 22% on O (17% on O2). Under 40 cm⁻¹ the fit can be off by tens of cm⁻¹, and can hide a weak instability. A mode can be low because its atoms are heavy, so these shares needn't show which atom is held most loosely.", "A separate calculation of its harmonic spectrum, by frozen waves, found no imaginary mode at its own wavevectors.", "The remaining notes are on the crystal's structure and ground state.", "The crystal lies 6 meV per atom above another structure of this formula, one from OQMD in space group Pbam."]}, "run_times": {"this_property": ["Drawing of randomly displaced supercells: 1 s on 4 vCPUs (AMD EPYC).", "r²SCAN single point, 142 runs: from 5 s (21 atoms, 15 k-points) to 37 s (35 atoms, 15 k-points) on 4 vCPUs, summing to 39 min.", "r²SCAN single point, 10 runs: from 6 s (35 atoms, 18 k-points) to 17 s (35 atoms, 36 k-points) on 16 vCPUs, summing to 1.7 min.", "r²SCAN DFPT permittivity and Born charges with their ground state (7 atoms, 144 k-points, further k-points of its own for the field's response): 9 s on 16 vCPUs (AMD EPYC).", "phono3py and FourPhonon, phonon Boltzmann transport with three-phonon scattering and randomly sampled four-phonon processes, after a fit of force constants to given forces (7 atoms, 1,530 three-phonon q-points): 5.0 min on 16 vCPUs (AMD EPYC).", "Together these used 4.4 vCPU-hours."]}}